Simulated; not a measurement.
{"material": "amorphous Nd₀.₇Ta₀.₃O₁.₈ on GaN", "family": "amorphous insulators on GaN and silicon carbide", "design": {"channel": "GaN", "host": "Nd", "guest": "Ta", "share": 0.3, "nitrogen": 0}, "what": "one periodic stack of amorphous Nd₀.₇Ta₀.₃O₁.₈ and GaN(0001), with two interfaces", "formula": "Ga120Nd25Ta11H18N120O74", "method": "Quenched from the melt with the learned potential PET-MAD, and partly relaxed in r²SCAN (our DFT code) with the channel's inner planes held. The barriers use this stack's line-up, HSE06 edges for the channel, and dielectric-dependent PBE0 edges for the vibrating glass. The channel is two mirrored halves, whose backs are capped with hydrogen and face each other across a gap.", "check_against_measurements": {"summary": "Barriers for holes were compared with 18 photoemission values from three groups, mostly of simple oxides on GaN. A change of insulator within one group's values was 0.63 eV off, against 1.03 eV for predicting no change, but among the metal oxides alone it was hardly better than predicting no change. Barriers for electrons failed the same check (1.6 eV off, no better than no change), and oxynitrides, the interface's own dipole and the other properties are unchecked.", "properties": {"barrier for holes": {"bar": "missed, with an error in a change of 0.63 eV, where 0.5 was allowed and predicting no change gives 1.03", "least_change_taken_as_resolved": "0.65 eV"}}, "failed": {"barrier for electrons": "an error in a change of 1.63 eV, against a bar of 0.50 and 1.60 for predicting no change"}}, "caveats": ["The learned potential treated Nd as La. DFT has Nd with its 4f shell in the core, so the edges leave out any 4f levels.", "The hybrid's gaps of these glasses can miss those of real films by about 2 eV either way. Silica's is 9.9 eV against a measured 8.9 (Afanas'ev and Stesmans, 2000), and MgO's barriers on GaN are 2.3 eV for holes and 0.1 for electrons, against a measured 1.2 and 2.8 (Supardan and colleagues, 2019)."], "caution": "Some of these results are doubtful; see the notes after them.", "quench_ps": 13.8, "barriers_ev": {"electrons": 1.752, "holes": 0.631}, "r2scan_gap_at_one_k_point_ev": 2.353, "largest_force_left_ev_angstrom": 0.102, "structure_from_learned_potential": {"lattice_angstrom": [[9.567, 5.524, 0.0], [-9.567, 5.524, 0.0], [0.0, 0.0, 47.324]], "sites_fractional": [["Ga", 0.9961, 0.4956, 0.5946], ["Ga", 0.1734, 0.8321, 0.593], ["Ga", 0.0045, 0.9993, 0.5916], ["Ga", 0.1651, 0.3323, 0.5896], ["Ga", 0.3343, 0.6613, 0.5968], ["Ga", 0.3365, 0.1712, 0.5944], ["Ga", 0.5132, 0.5017, 0.5885], ["Ga", 0.6687, 0.833, 0.5961], ["Ga", 0.4987, 0.0015, 0.5954], ["Ga", 0.6656, 0.3278, 0.5809], ["Ga", 0.8367, 0.6692, 0.5925], ["Ga", 0.8393, 0.167, 0.5942], ["N", 0.1668, 0.6597, 0.5806], ["N", 0.3365, 0.0044, 0.5798], ["N", 0.1692, 0.166, 0.5787], ["N", 0.3391, 0.4988, 0.5798], ["N", 0.4993, 0.8323, 0.5823], ["N", 0.4988, 0.3278, 0.5762], ["N", 0.6747, 0.6749, 0.5784], ["N", 0.8352, 0.999, 0.5803], ["N", 0.6709, 0.162, 0.5795], ["N", 0.8327, 0.4995, 0.5786], ["N", 0.0058, 0.8333, 0.5797], ["N", 0.9978, 0.3333, 0.5788], ["Ga", 0.1675, 0.6657, 0.5389], ["Ga", 0.334, 0.0009, 0.5386], ["Ga", 0.1673, 0.1661, 0.5376], ["Ga", 0.3337, 0.5011, 0.538], ["Ga", 0.4996, 0.8323, 0.5397], ["Ga", 0.4965, 0.3319, 0.5355], ["Ga", 0.6687, 0.6696, 0.5376], ["Ga", 0.833, 0.9991, 0.5386], ["Ga", 0.667, 0.1617, 0.537], ["Ga", 0.8368, 0.5034, 0.5367], ["Ga", 0.0016, 0.8339, 0.5381], ["Ga", 0.9988, 0.3334, 0.5378], ["N", 0.0, 0.5, 0.5245], ["N", 0.1667, 0.8333, 0.5245], ["N", 0.0, 0.0, 0.5245], ["N", 0.1667, 0.3333, 0.5245], ["N", 0.3333, 0.6667, 0.5245], ["N", 0.3333, 0.1667, 0.5245], ["N", 0.5, 0.5, 0.5245], ["N", 0.6667, 0.8333, 0.5245], ["N", 0.5, 0.0, 0.5245], ["N", 0.6667, 0.3333, 0.5245], ["N", 0.8333, 0.6667, 0.5245], ["N", 0.8333, 0.1667, 0.5245], ["Ga", 0.0, 0.5, 0.4831], ["Ga", 0.1667, 0.8333, 0.4831], ["Ga", 0.0, 0.0, 0.4831], ["Ga", 0.1667, 0.3333, 0.4831], ["Ga", 0.3333, 0.6667, 0.4831], ["Ga", 0.3333, 0.1667, 0.4831], ["Ga", 0.5, 0.5, 0.4831], ["Ga", 0.6667, 0.8333, 0.4831], ["Ga", 0.5, 0.0, 0.4831], ["Ga", 0.6667, 0.3333, 0.4831], ["Ga", 0.8333, 0.6667, 0.4831], ["Ga", 0.8333, 0.1667, 0.4831], ["N", 0.1667, 0.6667, 0.4696], ["N", 0.3333, 1.0, 0.4696], ["N", 0.1667, 0.1667, 0.4696], ["N", 0.3333, 0.5, 0.4696], ["N", 0.5, 0.8333, 0.4696], ["N", 0.5, 0.3333, 0.4696], ["N", 0.6667, 0.6667, 0.4696], ["N", 0.8333, 1.0, 0.4696], ["N", 0.6667, 0.1667, 0.4696], ["N", 0.8333, 0.5, 0.4696], ["N", 0.0, 0.8333, 0.4696], ["N", 1.0, 0.3333, 0.4696], ["Ga", 0.1667, 0.6667, 0.4282], ["Ga", 0.3333, 1.0, 0.4282], ["Ga", 0.1667, 0.1667, 0.4282], ["Ga", 0.3333, 0.5, 0.4282], ["Ga", 0.5, 0.8333, 0.4282], ["Ga", 0.5, 0.3333, 0.4282], ["Ga", 0.6667, 0.6667, 0.4282], ["Ga", 0.8333, 1.0, 0.4282], ["Ga", 0.6667, 0.1667, 0.4282], ["Ga", 0.8333, 0.5, 0.4282], ["Ga", 0.0, 0.8333, 0.4282], ["Ga", 1.0, 0.3333, 0.4282], ["N", 0.0, 0.5, 0.4147], ["N", 0.1667, 0.8333, 0.4147], ["N", 0.0, 0.0, 0.4147], ["N", 0.1667, 0.3333, 0.4147], ["N", 0.3333, 0.6667, 0.4147], ["N", 0.3333, 0.1667, 0.4147], ["N", 0.5, 0.5, 0.4147], ["N", 0.6667, 0.8333, 0.4147], ["N", 0.5, 0.0, 0.4147], ["N", 0.6667, 0.3333, 0.4147], ["N", 0.8333, 0.6667, 0.4147], ["N", 0.8333, 0.1667, 0.4147], ["Ga", 0.0, 0.5, 0.3734], ["Ga", 0.1667, 0.8333, 0.3734], ["Ga", 0.0, 0.0, 0.3734], ["Ga", 0.1667, 0.3333, 0.3734], ["Ga", 0.3333, 0.6667, 0.3734], ["Ga", 0.3333, 0.1667, 0.3734], ["Ga", 0.5, 0.5, 0.3734], ["Ga", 0.6667, 0.8333, 0.3734], ["Ga", 0.5, 0.0, 0.3734], ["Ga", 0.6667, 0.3333, 0.3734], ["Ga", 0.8333, 0.6667, 0.3734], ["Ga", 0.8333, 0.1667, 0.3734], ["N", 0.1667, 0.6667, 0.3598], ["N", 0.3333, 1.0, 0.3598], ["N", 0.1667, 0.1667, 0.3598], ["N", 0.3333, 0.5, 0.3598], ["N", 0.5, 0.8333, 0.3598], ["N", 0.5, 0.3333, 0.3598], ["N", 0.6667, 0.6667, 0.3598], ["N", 0.8333, 1.0, 0.3598], ["N", 0.6667, 0.1667, 0.3598], ["N", 0.8333, 0.5, 0.3598], ["N", 0.0, 0.8333, 0.3598], ["N", 1.0, 0.3333, 0.3598], ["H", 0.3333, 1.0, 0.3383], ["H", 0.1667, 0.1667, 0.3383], ["H", 0.3333, 0.5, 0.3383], ["H", 0.5, 0.8333, 0.3383], ["H", 0.6667, 0.6667, 0.3383], ["H", 0.6667, 0.1667, 0.3383], ["H", 0.8333, 0.5, 0.3383], ["H", 0.0, 0.8333, 0.3383], ["H", 1.0, 0.3333, 0.3383], ["Ga", 0.0007, 0.5022, 0.9991], ["Ga", 0.1625, 0.8293, 0.999], ["Ga", 0.9987, 0.9984, 0.9994], ["Ga", 0.164, 0.3341, 0.9995], ["Ga", 0.3413, 0.6784, 0.9992], ["Ga", 0.331, 0.166, 0.0012], ["Ga", 0.4933, 0.4948, 0.9999], ["Ga", 0.6706, 0.828, 0.0031], ["Ga", 0.4949, 0.007, 0.0035], ["Ga", 0.6691, 0.338, 0.0036], ["Ga", 0.8357, 0.6671, 0.0002], ["Ga", 0.8201, 0.1543, 0.0003], ["N", 0.1699, 0.6666, 0.0131], ["N", 0.3248, 0.9972, 0.0141], ["N", 0.1647, 0.1674, 0.013], ["N", 0.3306, 0.5045, 0.0126], ["N", 0.5066, 0.8424, 0.0142], ["N", 0.4979, 0.3321, 0.0145], ["N", 0.6638, 0.6582, 0.0138], ["N", 0.8344, 0.9979, 0.0144], ["N", 0.6642, 0.1691, 0.0153], ["N", 0.8365, 0.5024, 0.0144], ["N", 0.9998, 0.8342, 0.0137], ["N", 0.9922, 0.3274, 0.0113], ["Ga", 0.1673, 0.6668, 0.0544], ["Ga", 0.3311, 0.9991, 0.0554], ["Ga", 0.166, 0.1665, 0.0546], ["Ga", 0.333, 0.501, 0.0544], ["Ga", 0.5005, 0.834, 0.0555], ["Ga", 0.4995, 0.3334, 0.0555], ["Ga", 0.6665, 0.6647, 0.0551], ["Ga", 0.8343, 0.0002, 0.0554], ["Ga", 0.667, 0.167, 0.0561], ["Ga", 0.8347, 0.5011, 0.0554], ["Ga", 0.0003, 0.8337, 0.0547], ["Ga", 0.999, 0.3328, 0.054], ["N", 0.0, 0.5, 0.0684], ["N", 0.1667, 0.8333, 0.0684], ["N", 0.0, 0.0, 0.0684], ["N", 0.1667, 0.3333, 0.0684], ["N", 0.3333, 0.6667, 0.0684], ["N", 0.3333, 0.1667, 0.0684], ["N", 0.5, 0.5, 0.0684], ["N", 0.6667, 0.8333, 0.0684], ["N", 0.5, 0.0, 0.0684], ["N", 0.6667, 0.3333, 0.0684], ["N", 0.8333, 0.6667, 0.0684], ["N", 0.8333, 0.1667, 0.0684], ["Ga", 0.0, 0.5, 0.1098], ["Ga", 0.1667, 0.8333, 0.1098], ["Ga", 0.0, 0.0, 0.1098], ["Ga", 0.1667, 0.3333, 0.1098], ["Ga", 0.3333, 0.6667, 0.1098], ["Ga", 0.3333, 0.1667, 0.1098], ["Ga", 0.5, 0.5, 0.1098], ["Ga", 0.6667, 0.8333, 0.1098], ["Ga", 0.5, 0.0, 0.1098], ["Ga", 0.6667, 0.3333, 0.1098], ["Ga", 0.8333, 0.6667, 0.1098], ["Ga", 0.8333, 0.1667, 0.1098], ["N", 0.1667, 0.6667, 0.1233], ["N", 0.3333, 1.0, 0.1233], ["N", 0.1667, 0.1667, 0.1233], ["N", 0.3333, 0.5, 0.1233], ["N", 0.5, 0.8333, 0.1233], ["N", 0.5, 0.3333, 0.1233], ["N", 0.6667, 0.6667, 0.1233], ["N", 0.8333, 1.0, 0.1233], ["N", 0.6667, 0.1667, 0.1233], ["N", 0.8333, 0.5, 0.1233], ["N", 0.0, 0.8333, 0.1233], ["N", 1.0, 0.3333, 0.1233], ["Ga", 0.1667, 0.6667, 0.1646], ["Ga", 0.3333, 1.0, 0.1646], ["Ga", 0.1667, 0.1667, 0.1646], ["Ga", 0.3333, 0.5, 0.1646], ["Ga", 0.5, 0.8333, 0.1646], ["Ga", 0.5, 0.3333, 0.1646], ["Ga", 0.6667, 0.6667, 0.1646], ["Ga", 0.8333, 1.0, 0.1646], ["Ga", 0.6667, 0.1667, 0.1646], ["Ga", 0.8333, 0.5, 0.1646], ["Ga", 0.0, 0.8333, 0.1646], ["Ga", 1.0, 0.3333, 0.1646], ["N", 0.0, 0.5, 0.1782], ["N", 0.1667, 0.8333, 0.1782], ["N", 0.0, 0.0, 0.1782], ["N", 0.1667, 0.3333, 0.1782], ["N", 0.3333, 0.6667, 0.1782], ["N", 0.3333, 0.1667, 0.1782], ["N", 0.5, 0.5, 0.1782], ["N", 0.6667, 0.8333, 0.1782], ["N", 0.5, 0.0, 0.1782], ["N", 0.6667, 0.3333, 0.1782], ["N", 0.8333, 0.6667, 0.1782], ["N", 0.8333, 0.1667, 0.1782], ["Ga", 0.0, 0.5, 0.2195], ["Ga", 0.1667, 0.8333, 0.2195], ["Ga", 0.0, 0.0, 0.2195], ["Ga", 0.1667, 0.3333, 0.2195], ["Ga", 0.3333, 0.6667, 0.2195], ["Ga", 0.3333, 0.1667, 0.2195], ["Ga", 0.5, 0.5, 0.2195], ["Ga", 0.6667, 0.8333, 0.2195], ["Ga", 0.5, 0.0, 0.2195], ["Ga", 0.6667, 0.3333, 0.2195], ["Ga", 0.8333, 0.6667, 0.2195], ["Ga", 0.8333, 0.1667, 0.2195], ["N", 0.1667, 0.6667, 0.233], ["N", 0.3333, 1.0, 0.233], ["N", 0.1667, 0.1667, 0.233], ["N", 0.3333, 0.5, 0.233], ["N", 0.5, 0.8333, 0.233], ["N", 0.5, 0.3333, 0.233], ["N", 0.6667, 0.6667, 0.233], ["N", 0.8333, 1.0, 0.233], ["N", 0.6667, 0.1667, 0.233], ["N", 0.8333, 0.5, 0.233], ["N", 0.0, 0.8333, 0.233], ["N", 1.0, 0.3333, 0.233], ["H", 0.3333, 1.0, 0.2546], ["H", 0.1667, 0.1667, 0.2546], ["H", 0.3333, 0.5, 0.2546], ["H", 0.5, 0.8333, 0.2546], ["H", 0.6667, 0.6667, 0.2546], ["H", 0.6667, 0.1667, 0.2546], ["H", 0.8333, 0.5, 0.2546], ["H", 0.0, 0.8333, 0.2546], ["H", 1.0, 0.3333, 0.2546], ["O", 0.8833, 0.5713, 0.8409], ["O", 0.549, 0.8919, 0.9133], ["Nd", 0.769, 0.5228, 0.7919], ["Nd", 0.0685, 0.4475, 0.7502], ["O", 0.3974, 0.4168, 0.7478], ["Nd", 0.3081, 0.6477, 0.9164], ["O", 0.6609, 0.81, 0.9638], ["Ta", 0.3819, 0.5198, 0.7794], ["O", 0.059, 0.8521, 0.8499], ["O", 0.9031, 0.1244, 0.9186], ["O", 0.8193, 0.1579, 0.8313], ["Ta", 0.0158, 0.158, 0.6518], ["O", 0.2594, 0.8705, 0.8195], ["O", 0.3234, 0.6195, 0.6354], ["O", 0.5557, 0.4859, 0.625], ["O", 0.4797, 0.3097, 0.9179], ["O", 0.5173, 0.0422, 0.6333], ["O", 0.6941, 0.2733, 0.6854], ["O", 0.1904, 0.3134, 0.8554], ["Nd", 0.7679, 0.0565, 0.8761], ["O", 0.8903, 0.0393, 0.6811], ["O", 0.9991, 0.5129, 0.9606], ["O", 0.8224, 0.5182, 0.9159], ["O", 0.4493, 0.6297, 0.8147], ["O", 0.3515, 0.1786, 0.9617], ["Nd", 0.7138, 0.4285, 0.6471], ["O", 0.0061, 0.8303, 0.9131], ["Nd", 0.7069, 0.1549, 0.7914], ["Nd", 0.409, 0.7982, 0.8344], ["Ta", 0.0006, 0.6807, 0.9348], ["O", 0.3964, 0.6722, 0.8733], ["O", 0.4667, 0.4663, 0.9614], ["O", 0.1725, 0.1451, 0.9156], ["Nd", 0.7071, 0.3831, 0.873], ["O", 0.4219, 0.9127, 0.6885], ["O", 0.837, 0.7667, 0.7177], ["O", 0.0149, 0.7107, 0.79], ["Nd", 0.37, 0.4341, 0.6501], ["Nd", 0.0405, 0.7556, 0.7242], ["O", 0.0997, 0.6251, 0.9101], ["O", 0.2542, 0.8591, 0.7467], ["O", 0.9815, 0.9903, 0.9607], ["Ta", 0.5285, 0.2014, 0.9414], ["O", 0.8813, 0.3155, 0.8798], ["Nd", 0.6346, 0.9782, 0.6652], ["Nd", 0.6586, 0.6003, 0.9303], ["O", 0.8503, 0.6588, 0.6311], ["O", 0.4224, 0.1899, 0.7105], ["Nd", 0.8895, 0.3273, 0.9294], ["Ta", 0.0689, 0.7134, 0.8283], ["Nd", 0.1871, 0.1046, 0.8639], ["Ta", 0.9585, 0.9877, 0.9217], ["Ta", 0.609, 0.2546, 0.7198], ["O", 0.3509, 0.2079, 0.6328], ["Nd", 0.4514, 0.8603, 0.7359], ["Nd", 0.1387, 0.6396, 0.6599], ["Nd", 0.8622, 0.9875, 0.7327], ["O", 0.6374, 0.1217, 0.7389], ["Ta", 0.6751, 0.8142, 0.8003], ["O", 0.1725, 0.2463, 0.6786], ["Nd", 0.3159, 0.0153, 0.6619], ["O", 0.6867, 0.4234, 0.7402], ["O", 0.659, 0.3157, 0.8206], ["O", 0.1401, 0.8007, 0.9609], ["O", 0.9568, 0.0123, 0.8754], ["O", 0.6354, 0.5324, 0.6786], ["O", 0.0745, 0.5722, 0.7088], ["O", 0.9569, 0.4785, 0.6329], ["O", 0.0786, 0.8271, 0.6798], ["O", 0.3294, 0.6219, 0.7556], ["O", 0.0176, 0.0113, 0.6325], ["Nd", 0.2085, 0.9694, 0.781], ["O", 0.1759, 0.3284, 0.9601], ["O", 0.7762, 0.838, 0.9113], ["O", 0.4927, 0.424, 0.8022], ["O", 0.6708, 0.3298, 0.9635], ["O", 0.3979, 0.7487, 0.9618], ["O", 0.6332, 0.182, 0.9125], ["O", 0.4811, 0.0231, 0.9625], ["O", 0.0836, 0.999, 0.7417], ["O", 0.4618, 0.1278, 0.7872], ["O", 0.6711, 0.8589, 0.8409], ["O", 0.2086, 0.8319, 0.6306], ["O", 0.8967, 0.3895, 0.784], ["Nd", 0.6062, 0.6057, 0.7218], ["Nd", 0.0318, 0.3606, 0.8353], ["O", 0.3446, 0.4526, 0.9106], ["O", 0.8589, 0.1619, 0.6341], ["O", 0.7678, 0.7153, 0.8137], ["O", 0.8442, 0.6632, 0.9616], ["O", 0.159, 0.6114, 0.8374], ["Nd", 0.8259, 0.7689, 0.8626], ["Nd", 0.8437, 0.7978, 0.6643], ["Nd", 0.4212, 0.49, 0.8586], ["O", 0.746, 0.0952, 0.9636], ["O", 0.6401, 0.5567, 0.8793], ["O", 0.1448, 0.3179, 0.6286], ["O", 0.1985, 0.4056, 0.7912], ["O", 0.5496, 0.8937, 0.7919], ["Nd", 0.222, 0.2193, 0.7253], ["O", 0.4489, 0.2583, 0.8556], ["O", 0.601, 0.6765, 0.7693], ["O", 0.2559, 0.145, 0.8148], ["Ta", 0.4556, 0.2496, 0.815], ["Ta", 0.3042, 0.309, 0.9367], ["Ta", 0.583, 0.9182, 0.9507], ["O", 0.6259, 0.833, 0.7105], ["O", 0.8172, 0.9688, 0.7822], ["O", 0.0254, 0.2354, 0.7358], ["O", 0.6833, 0.8369, 0.6352]]}, "structure_after_r2scan": {"lattice_angstrom": [[9.567, 5.524, 0.0], [-9.567, 5.524, 0.0], [0.0, 0.0, 47.324]], "sites_fractional": [["Ga", 0.9954, 0.4975, 0.596], ["Ga", 0.1732, 0.8327, 0.5939], ["Ga", 0.0027, 0.9996, 0.5923], ["Ga", 0.1633, 0.3316, 0.5897], ["Ga", 0.3313, 0.6592, 0.5978], ["Ga", 0.3336, 0.1697, 0.5948], ["Ga", 0.5127, 0.5002, 0.5899], ["Ga", 0.6672, 0.8333, 0.597], ["Ga", 0.4973, 0.0016, 0.5965], ["Ga", 0.664, 0.3284, 0.5828], ["Ga", 0.837, 0.672, 0.5936], ["Ga", 0.8373, 0.1669, 0.5945], ["N", 0.1659, 0.6601, 0.5809], ["N", 0.3361, 0.0043, 0.58], ["N", 0.1669, 0.1653, 0.5787], ["N", 0.3387, 0.4983, 0.5802], ["N", 0.4974, 0.8315, 0.5828], ["N", 0.4972, 0.3271, 0.5765], ["N", 0.6728, 0.6741, 0.5791], ["N", 0.8338, 0.9991, 0.5805], ["N", 0.6696, 0.1626, 0.5798], ["N", 0.8313, 0.5005, 0.5794], ["N", 0.0059, 0.8347, 0.5799], ["N", 0.9963, 0.3346, 0.5793], ["Ga", 0.1673, 0.6656, 0.5395], ["Ga", 0.334, 0.001, 0.539], ["Ga", 0.1669, 0.1658, 0.5379], ["Ga", 0.3341, 0.5013, 0.5385], ["Ga", 0.4991, 0.8323, 0.5403], ["Ga", 0.4967, 0.3318, 0.5361], ["Ga", 0.6685, 0.6695, 0.5383], ["Ga", 0.8328, 0.9991, 0.539], ["Ga", 0.6667, 0.1622, 0.5376], ["Ga", 0.8364, 0.5032, 0.5375], ["Ga", 0.0018, 0.8341, 0.5385], ["Ga", 0.9986, 0.3338, 0.5383], ["N", 0.0, 0.5, 0.5245], ["N", 0.1667, 0.8333, 0.5245], ["N", 0.0, 0.0, 0.5245], ["N", 0.1667, 0.3333, 0.5245], ["N", 0.3333, 0.6667, 0.5245], ["N", 0.3333, 0.1667, 0.5245], ["N", 0.5, 0.5, 0.5245], ["N", 0.6667, 0.8333, 0.5245], ["N", 0.5, 0.0, 0.5245], ["N", 0.6667, 0.3333, 0.5245], ["N", 0.8333, 0.6667, 0.5245], ["N", 0.8333, 0.1667, 0.5245], ["Ga", 0.0, 0.5, 0.4831], ["Ga", 0.1667, 0.8333, 0.4831], ["Ga", 0.0, 0.0, 0.4831], ["Ga", 0.1667, 0.3333, 0.4831], ["Ga", 0.3333, 0.6667, 0.4831], ["Ga", 0.3333, 0.1667, 0.4831], ["Ga", 0.5, 0.5, 0.4831], ["Ga", 0.6667, 0.8333, 0.4831], ["Ga", 0.5, 0.0, 0.4831], ["Ga", 0.6667, 0.3333, 0.4831], ["Ga", 0.8333, 0.6667, 0.4831], ["Ga", 0.8333, 0.1667, 0.4831], ["N", 0.1667, 0.6667, 0.4696], ["N", 0.3333, 1.0, 0.4696], ["N", 0.1667, 0.1667, 0.4696], ["N", 0.3333, 0.5, 0.4696], ["N", 0.5, 0.8333, 0.4696], ["N", 0.5, 0.3333, 0.4696], ["N", 0.6667, 0.6667, 0.4696], ["N", 0.8333, 1.0, 0.4696], ["N", 0.6667, 0.1667, 0.4696], ["N", 0.8333, 0.5, 0.4696], ["N", 0.0, 0.8333, 0.4696], ["N", 1.0, 0.3333, 0.4696], ["Ga", 0.1667, 0.6667, 0.4282], ["Ga", 0.3333, 1.0, 0.4282], ["Ga", 0.1667, 0.1667, 0.4282], ["Ga", 0.3333, 0.5, 0.4282], ["Ga", 0.5, 0.8333, 0.4282], ["Ga", 0.5, 0.3333, 0.4282], ["Ga", 0.6667, 0.6667, 0.4282], ["Ga", 0.8333, 1.0, 0.4282], ["Ga", 0.6667, 0.1667, 0.4282], ["Ga", 0.8333, 0.5, 0.4282], ["Ga", 0.0, 0.8333, 0.4282], ["Ga", 1.0, 0.3333, 0.4282], ["N", 0.0, 0.5, 0.4147], ["N", 0.1667, 0.8333, 0.4147], ["N", 0.0, 0.0, 0.4147], ["N", 0.1667, 0.3333, 0.4147], ["N", 0.3333, 0.6667, 0.4147], ["N", 0.3333, 0.1667, 0.4147], ["N", 0.5, 0.5, 0.4147], ["N", 0.6667, 0.8333, 0.4147], ["N", 0.5, 0.0, 0.4147], ["N", 0.6667, 0.3333, 0.4147], ["N", 0.8333, 0.6667, 0.4147], ["N", 0.8333, 0.1667, 0.4147], ["Ga", 0.0, 0.5, 0.3734], ["Ga", 0.1667, 0.8333, 0.3734], ["Ga", 0.0, 0.0, 0.3734], ["Ga", 0.1667, 0.3333, 0.3734], ["Ga", 0.3333, 0.6667, 0.3734], ["Ga", 0.3333, 0.1667, 0.3734], ["Ga", 0.5, 0.5, 0.3734], ["Ga", 0.6667, 0.8333, 0.3734], ["Ga", 0.5, 0.0, 0.3734], ["Ga", 0.6667, 0.3333, 0.3734], ["Ga", 0.8333, 0.6667, 0.3734], ["Ga", 0.8333, 0.1667, 0.3734], ["N", 0.1667, 0.6667, 0.3598], ["N", 0.3333, 1.0, 0.3598], ["N", 0.1667, 0.1667, 0.3598], ["N", 0.3333, 0.5, 0.3598], ["N", 0.5, 0.8333, 0.3598], ["N", 0.5, 0.3333, 0.3598], ["N", 0.6667, 0.6667, 0.3598], ["N", 0.8333, 1.0, 0.3598], ["N", 0.6667, 0.1667, 0.3598], ["N", 0.8333, 0.5, 0.3598], ["N", 0.0, 0.8333, 0.3598], ["N", 1.0, 0.3333, 0.3598], ["H", 0.3333, 1.0, 0.3383], ["H", 0.1667, 0.1667, 0.3383], ["H", 0.3333, 0.5, 0.3383], ["H", 0.5, 0.8333, 0.3383], ["H", 0.6667, 0.6667, 0.3383], ["H", 0.6667, 0.1667, 0.3383], ["H", 0.8333, 0.5, 0.3383], ["H", 0.0, 0.8333, 0.3383], ["H", 1.0, 0.3333, 0.3383], ["Ga", 0.9993, 0.5021, 0.9979], ["Ga", 0.1614, 0.8302, 0.9981], ["Ga", 0.9975, 0.0004, 0.9977], ["Ga", 0.1643, 0.3351, 0.9989], ["Ga", 0.3395, 0.6787, 0.9988], ["Ga", 0.3302, 0.1675, 0.9998], ["Ga", 0.4941, 0.4972, 0.9986], ["Ga", 0.6693, 0.8282, 0.0019], ["Ga", 0.4947, 0.0089, 0.0025], ["Ga", 0.6688, 0.3386, 0.0023], ["Ga", 0.8344, 0.6682, 0.9994], ["Ga", 0.8191, 0.1541, 0.9991], ["N", 0.1682, 0.6675, 0.0126], ["N", 0.3244, 0.9988, 0.0134], ["N", 0.1643, 0.1679, 0.0125], ["N", 0.3312, 0.5057, 0.0123], ["N", 0.5055, 0.8435, 0.0138], ["N", 0.4978, 0.3332, 0.0136], ["N", 0.6634, 0.6596, 0.0136], ["N", 0.8333, 0.9977, 0.0138], ["N", 0.664, 0.1703, 0.0148], ["N", 0.8355, 0.5034, 0.0138], ["N", 0.999, 0.8362, 0.0129], ["N", 0.9919, 0.3277, 0.0109], ["Ga", 0.167, 0.6668, 0.054], ["Ga", 0.331, 0.9994, 0.0549], ["Ga", 0.1658, 0.1664, 0.0541], ["Ga", 0.3332, 0.5011, 0.0541], ["Ga", 0.5007, 0.8344, 0.055], ["Ga", 0.4995, 0.3335, 0.0548], ["Ga", 0.6664, 0.6648, 0.0548], ["Ga", 0.8342, 0.0001, 0.0548], ["Ga", 0.667, 0.1672, 0.0556], ["Ga", 0.8345, 0.5012, 0.0548], ["Ga", 0.0001, 0.8342, 0.0541], ["Ga", 0.9987, 0.3327, 0.0535], ["N", 0.0, 0.5, 0.0684], ["N", 0.1667, 0.8333, 0.0684], ["N", 0.0, 0.0, 0.0684], ["N", 0.1667, 0.3333, 0.0684], ["N", 0.3333, 0.6667, 0.0684], ["N", 0.3333, 0.1667, 0.0684], ["N", 0.5, 0.5, 0.0684], ["N", 0.6667, 0.8333, 0.0684], ["N", 0.5, 0.0, 0.0684], ["N", 0.6667, 0.3333, 0.0684], ["N", 0.8333, 0.6667, 0.0684], ["N", 0.8333, 0.1667, 0.0684], ["Ga", 0.0, 0.5, 0.1098], ["Ga", 0.1667, 0.8333, 0.1098], ["Ga", 0.0, 0.0, 0.1098], ["Ga", 0.1667, 0.3333, 0.1098], ["Ga", 0.3333, 0.6667, 0.1098], ["Ga", 0.3333, 0.1667, 0.1098], ["Ga", 0.5, 0.5, 0.1098], ["Ga", 0.6667, 0.8333, 0.1098], ["Ga", 0.5, 0.0, 0.1098], ["Ga", 0.6667, 0.3333, 0.1098], ["Ga", 0.8333, 0.6667, 0.1098], ["Ga", 0.8333, 0.1667, 0.1098], ["N", 0.1667, 0.6667, 0.1233], ["N", 0.3333, 1.0, 0.1233], ["N", 0.1667, 0.1667, 0.1233], ["N", 0.3333, 0.5, 0.1233], ["N", 0.5, 0.8333, 0.1233], ["N", 0.5, 0.3333, 0.1233], ["N", 0.6667, 0.6667, 0.1233], ["N", 0.8333, 1.0, 0.1233], ["N", 0.6667, 0.1667, 0.1233], ["N", 0.8333, 0.5, 0.1233], ["N", 0.0, 0.8333, 0.1233], ["N", 1.0, 0.3333, 0.1233], ["Ga", 0.1667, 0.6667, 0.1646], ["Ga", 0.3333, 1.0, 0.1646], ["Ga", 0.1667, 0.1667, 0.1646], ["Ga", 0.3333, 0.5, 0.1646], ["Ga", 0.5, 0.8333, 0.1646], ["Ga", 0.5, 0.3333, 0.1646], ["Ga", 0.6667, 0.6667, 0.1646], ["Ga", 0.8333, 1.0, 0.1646], ["Ga", 0.6667, 0.1667, 0.1646], ["Ga", 0.8333, 0.5, 0.1646], ["Ga", 0.0, 0.8333, 0.1646], ["Ga", 1.0, 0.3333, 0.1646], ["N", 0.0, 0.5, 0.1782], ["N", 0.1667, 0.8333, 0.1782], ["N", 0.0, 0.0, 0.1782], ["N", 0.1667, 0.3333, 0.1782], ["N", 0.3333, 0.6667, 0.1782], ["N", 0.3333, 0.1667, 0.1782], ["N", 0.5, 0.5, 0.1782], ["N", 0.6667, 0.8333, 0.1782], ["N", 0.5, 0.0, 0.1782], ["N", 0.6667, 0.3333, 0.1782], ["N", 0.8333, 0.6667, 0.1782], ["N", 0.8333, 0.1667, 0.1782], ["Ga", 0.0, 0.5, 0.2195], ["Ga", 0.1667, 0.8333, 0.2195], ["Ga", 0.0, 0.0, 0.2195], ["Ga", 0.1667, 0.3333, 0.2195], ["Ga", 0.3333, 0.6667, 0.2195], ["Ga", 0.3333, 0.1667, 0.2195], ["Ga", 0.5, 0.5, 0.2195], ["Ga", 0.6667, 0.8333, 0.2195], ["Ga", 0.5, 0.0, 0.2195], ["Ga", 0.6667, 0.3333, 0.2195], ["Ga", 0.8333, 0.6667, 0.2195], ["Ga", 0.8333, 0.1667, 0.2195], ["N", 0.1667, 0.6667, 0.233], ["N", 0.3333, 1.0, 0.233], ["N", 0.1667, 0.1667, 0.233], ["N", 0.3333, 0.5, 0.233], ["N", 0.5, 0.8333, 0.233], ["N", 0.5, 0.3333, 0.233], ["N", 0.6667, 0.6667, 0.233], ["N", 0.8333, 1.0, 0.233], ["N", 0.6667, 0.1667, 0.233], ["N", 0.8333, 0.5, 0.233], ["N", 0.0, 0.8333, 0.233], ["N", 1.0, 0.3333, 0.233], ["H", 0.3333, 1.0, 0.2546], ["H", 0.1667, 0.1667, 0.2546], ["H", 0.3333, 0.5, 0.2546], ["H", 0.5, 0.8333, 0.2546], ["H", 0.6667, 0.6667, 0.2546], ["H", 0.6667, 0.1667, 0.2546], ["H", 0.8333, 0.5, 0.2546], ["H", 0.0, 0.8333, 0.2546], ["H", 1.0, 0.3333, 0.2546], ["O", 0.8632, 0.5971, 0.8401], ["O", 0.5401, 0.8944, 0.9127], ["Nd", 0.7622, 0.5352, 0.7922], ["Nd", 0.0489, 0.45, 0.7493], ["O", 0.3822, 0.4517, 0.7434], ["Nd", 0.2953, 0.6503, 0.9172], ["O", 0.6506, 0.802, 0.9629], ["Ta", 0.3602, 0.5408, 0.7773], ["O", 0.0339, 0.8802, 0.8462], ["O", 0.9019, 0.1486, 0.9176], ["O", 0.804, 0.1727, 0.8302], ["Ta", 0.0084, 0.1582, 0.6525], ["O", 0.247, 0.8943, 0.823], ["O", 0.3124, 0.6096, 0.6361], ["O", 0.5494, 0.4737, 0.6263], ["O", 0.4832, 0.3209, 0.917], ["O", 0.5174, 0.0445, 0.6341], ["O", 0.6913, 0.2976, 0.6878], ["O", 0.1725, 0.3339, 0.8533], ["Nd", 0.7607, 0.0823, 0.8749], ["O", 0.8851, 0.0418, 0.682], ["O", 0.9963, 0.5138, 0.9597], ["O", 0.8106, 0.5298, 0.9146], ["O", 0.43, 0.6419, 0.8139], ["O", 0.3507, 0.1836, 0.9601], ["Nd", 0.7216, 0.4528, 0.6501], ["O", 0.0031, 0.8435, 0.9125], ["Nd", 0.6845, 0.1678, 0.7914], ["Nd", 0.3829, 0.8022, 0.8346], ["Ta", 0.9948, 0.695, 0.9336], ["O", 0.3713, 0.6816, 0.8736], ["O", 0.4745, 0.4749, 0.96], ["O", 0.1718, 0.1601, 0.9125], ["Nd", 0.69, 0.4051, 0.8716], ["O", 0.4141, 0.9026, 0.6881], ["O", 0.8456, 0.7828, 0.7206], ["O", 0.0076, 0.7327, 0.789], ["Nd", 0.356, 0.4234, 0.6502], ["Nd", 0.0554, 0.7824, 0.7243], ["O", 0.0854, 0.6235, 0.91], ["O", 0.2698, 0.8969, 0.7446], ["O", 0.9792, 0.0049, 0.959], ["Ta", 0.5259, 0.2038, 0.94], ["O", 0.8675, 0.3367, 0.8765], ["Nd", 0.6299, 0.9714, 0.6663], ["Nd", 0.657, 0.616, 0.9286], ["O", 0.8521, 0.6739, 0.6319], ["O", 0.4128, 0.2059, 0.708], ["Nd", 0.8784, 0.3498, 0.9257], ["Ta", 0.0524, 0.7374, 0.8276], ["Nd", 0.1672, 0.1274, 0.8596], ["Ta", 0.953, 0.0082, 0.9199], ["Ta", 0.5948, 0.2669, 0.721], ["O", 0.3374, 0.2, 0.633], ["Nd", 0.4525, 0.8673, 0.7371], ["Nd", 0.1412, 0.6518, 0.6616], ["Nd", 0.8666, 0.001, 0.734], ["O", 0.6189, 0.1292, 0.7395], ["Ta", 0.6493, 0.8348, 0.7993], ["O", 0.1693, 0.2517, 0.6787], ["Nd", 0.3198, 0.0183, 0.6628], ["O", 0.6652, 0.4342, 0.7422], ["O", 0.6454, 0.3359, 0.8207], ["O", 0.1367, 0.8074, 0.9599], ["O", 0.9396, 0.0291, 0.8741], ["O", 0.6557, 0.5702, 0.6795], ["O", 0.0623, 0.5863, 0.7092], ["O", 0.9605, 0.4923, 0.6342], ["O", 0.0849, 0.8445, 0.6794], ["O", 0.2906, 0.6388, 0.7566], ["O", 0.0077, 0.0113, 0.6329], ["Nd", 0.215, 0.9863, 0.7812], ["O", 0.1847, 0.3335, 0.96], ["O", 0.7732, 0.8538, 0.911], ["O", 0.4853, 0.4474, 0.7972], ["O", 0.6725, 0.3264, 0.9621], ["O", 0.3908, 0.7491, 0.9614], ["O", 0.6286, 0.1883, 0.91], ["O", 0.4788, 0.0262, 0.9616], ["O", 0.0866, 0.0208, 0.7445], ["O", 0.455, 0.1558, 0.7858], ["O", 0.6514, 0.8753, 0.8407], ["O", 0.2124, 0.8364, 0.631], ["O", 0.8796, 0.4016, 0.783], ["Nd", 0.6136, 0.626, 0.7232], ["Nd", 0.012, 0.3789, 0.8335], ["O", 0.345, 0.4676, 0.91], ["O", 0.8544, 0.1637, 0.6343], ["O", 0.7445, 0.7349, 0.809], ["O", 0.8397, 0.6687, 0.9607], ["O", 0.1361, 0.6265, 0.835], ["Nd", 0.8036, 0.7901, 0.859], ["Nd", 0.8449, 0.8075, 0.6669], ["Nd", 0.4042, 0.5074, 0.8586], ["O", 0.7389, 0.0878, 0.9634], ["O", 0.6289, 0.5792, 0.878], ["O", 0.1412, 0.3135, 0.6282], ["O", 0.1794, 0.414, 0.7889], ["O", 0.5208, 0.9149, 0.7939], ["Nd", 0.2181, 0.2368, 0.7256], ["O", 0.4308, 0.2877, 0.854], ["O", 0.5624, 0.7153, 0.7656], ["O", 0.2449, 0.1677, 0.8117], ["Ta", 0.4436, 0.2774, 0.8132], ["Ta", 0.308, 0.318, 0.9349], ["Ta", 0.5767, 0.9161, 0.95], ["O", 0.6288, 0.8425, 0.7089], ["O", 0.782, 0.9928, 0.7796], ["O", 0.0176, 0.2454, 0.7334], ["O", 0.6793, 0.8395, 0.6359]]}, "definitions": "The barrier for holes is the channel's valence edge less the insulator's, and that for electrons is the insulator's conduction edge less the channel's. By our own rule, the glass's valence edge passes over one filled level for every 20 anions, which in oxides usually puts it 0.2 to 0.7 eV under the highest, and with nitrogen can put it further. Its conduction edge passes over up to as many empty levels that are spread over fewer than ten atoms.", "notes_on_the_results": {"known_limit": "Against 12 measured cases on GaN and SiC, ten of this method's conduction edges were within about 0.8 eV, as often high as low. MgO's was about 3 eV too low, and that of an oxide of Al and Ti 1.5 eV too high. So a change in the barrier for electrons between insulators was no better than predicting none. Where our DFT code holds a lanthanide's 4f shell in the core, it uses pslibrary's PAW files with an added f projector. That projector was set by agreement with VASP, so a repeat in VASP isn't wholly independent. "}, "run_times": ["r²SCAN and HSE06 on the channel's crystal in our DFT code (4 atoms): 11 s on 16 vCPUs (Intel Xeon).", "melt, quench and vibrations of the glass with PET-MAD, 6 runs (95 atoms): 1,737 to 1,846 s each on 4 vCPUs (AMD EPYC).", "r²SCAN relaxation of the glass in our DFT code, 6 runs (95 atoms): 216 to 646 s each on 16 vCPUs (AMD EPYC, Intel Xeon).", "levels of the glass in our DFT code, once with HSE06 and twice with dielectric-dependent PBE0, 6 runs (95 atoms): 263 to 421 s each on 16 vCPUs (AMD EPYC, Intel Xeon).", "melt and quench of the insulator on the channel with PET-MAD, 10 runs (278 atoms): 672 to 1,370 s each on 16 vCPUs (AMD EPYC, Intel Xeon).", "r²SCAN relaxation of the stack in our DFT code, 10 runs (368 atoms): 558 to 1,104 s each on 16 vCPUs (AMD EPYC, Intel Xeon)."]}